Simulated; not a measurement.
{"molecule": "CoI(CO)", "what": "The cross section and rate for the ionisation of carbonyliodocobalt by electrons, with its polarisability, in the gas", "formula": "CCoIO", "ligands": {"CO": "carbonyl"}, "about": "Each species is calculated as one molecule in vacuum, in its lowest form found. Molecules are chosen to fill series, and some have never been made.", "series": ["The ions of MI(CO), in the gas", "The ions of Co(CO)X, in the gas", "The ions of CoI(CO)ₙ, in the gas"], "method": {"structure": "The lowest form found of the neutral, a triplet, from starts that the learned potential OrbMol-v2 proposed. It was relaxed in ωB97X-D3(BJ), in PySCF.", "cross_section": "The binary-encounter-Bethe (BEB) model of Kim and Rudd (Phys. Rev. A 50, 3954), a formula with no fitted constant, on the binding and kinetic energies of Hartree–Fock orbitals from PySCF 2.15.1. Those are in def2-TZVP. The level with the largest share (90%) of the orbital that ωB97X-D3(BJ)'s ion lacks is moved to ωB97M-V's vertical ionisation energy, as is any that lies above that, and the others keep Hartree–Fock's energies, which are often too deep. The rates depend strongly on those levels, so they're rougher than the peak. It's the total over all the ions that a collision gives, but leaves out excitation followed by autoionisation. Orbitals of like energies are listed together. Atoms beyond Ne have that basis uncontracted, and SBKJC core potentials, after Huo and Kim (Chem. Phys. Lett. 319, 576). Ionisation from those cores is left out.", "on_G₀W₀'s_levels": "The same sum, on ωB97X-D3(BJ)'s orbitals in that basis, with their binding energies from PySCF's G₀W₀ (density-fitted, by analytic continuation), and with no level moved. Each estimates a band of the photoelectron spectrum, without spin–orbit coupling, though beyond about 20 eV a real band often breaks up into satellites. Levels that DFT puts deeper than 40 eV only keep DFT's energies, and are marked so. A level's make-up is Löwdin's, in the free atoms' orbitals. Each spin has levels of its own, which only roughly stand for the ion's multiplets.", "dipole_and_polarisability": "ωB97M-V without its VV10 term, in PySCF, with all electrons in x2c-TZVPPall and diffuse functions. The polarisability is the electronic part alone, from the dipole in small static fields."}, "checks_against_measurements": ["On 1 measured peak cross section of a transition metal's compound, BEB on Hartree–Fock's levels is off by 0.30 Å² (2.0%), but that is too few to judge. BEB on G₀W₀'s levels is off by 9.7%.", "The rates, and the cross sections away from the peak, aren't checked.", "On 23 measured first photoelectron bands of transition metals' compounds (mostly closed shells), G₀W₀ is off by a mean of 0.25 eV (2.6%) and at most 0.7 eV, which passes the limit of 5% that was set beforehand. Their deeper levels aren't checked.", "On 16 measured polarisabilities (of hydrides, halides, three metallocenes and OsO4), ωB97M-V is off by a mean of 0.31 Å³ (3.6%), which passes the limit of 6% that was set beforehand, as do its trends. It had no case like this one, so this counts as unchecked."], "doubts": ["Some of these results are doubtful; see the notes after them."], "vertical_ionisation_energy_eV": {"ωB97M-V": 8.56, "PBE0-D3(BJ)": 8.51, "r²SCAN-D4": 8.55, "B2GP-PLYP-D3(BJ)": 9.34, "CCSD(T)": 8.68}, "Hartree–Fock_orbitals_[binding_eV,kinetic_eV,electrons]": [[8.9, 27.7, 2, "moved to the ionisation energy"], [9.1, 16.9, 2], [10.2, 18.0, 1], [10.4, 15.5, 1], [11.8, 157.6, 2], [12.9, 202.5, 1], [14.5, 158.9, 1], [14.9, 200.5, 3], [16.3, 213.8, 1], [18.6, 56.1, 2], [18.9, 48.5, 1], [19.0, 55.0, 2], [19.5, 79.8, 1], [22.8, 12.5, 1], [22.8, 19.9, 1], [23.3, 66.8, 2], [42.6, 78.3, 2], [76.3, 113.3, 3], [83.3, 115.0, 3], [119.9, 59.8, 1], [125.8, 60.4, 1], [310.9, 436.2, 2], [563.6, 794.4, 2]], "BEB_cross_section_Å²": {"10 eV": 0.531, "12 eV": 1.73, "15 eV": 3.43, "20 eV": 5.62, "30 eV": 8.6, "50 eV": 10.8, "70 eV": 11.1, "100 eV": 10.7, "200 eV": 8.68, "500 eV": 5.34, "1000 eV": 3.33}, "its_peak": {"eV": 68, "Å²": 11.1}, "BEB_rate_coefficient_for_Maxwellian_electrons_m³_per_s": {"kT = 2 eV": {"value": 7.8e-16, "with_the_methods'_highest_and_lowest_ionisation_energies": [5.9e-16, 7.9e-16]}, "kT = 3 eV": {"value": 4.7e-15, "with_the_methods'_highest_and_lowest_ionisation_energies": [3.9e-15, 4.8e-15]}, "kT = 5 eV": {"value": 2.3e-14, "with_the_methods'_highest_and_lowest_ionisation_energies": [2e-14, 2.3e-14]}, "kT = 10 eV": {"value": 9.5e-14, "with_the_methods'_highest_and_lowest_ionisation_energies": [8.8e-14, 9.6e-14]}}, "on_G₀W₀'s_levels": {"G₀W₀_levels_[binding_eV,kinetic_eV,electrons,make-up]": [[8.7, 45.0, 2, "81% I 5p"], [8.9, 25.8, 2, "93% I 5p"], [9.5, 206.1, 1, "100% Co 3d"], [9.9, 146.2, 2, "74% Co 3d"], [10.1, 29.0, 1, "74% I 5p"], [10.3, 18.4, 1, "86% I 5p"], [10.9, 210.9, 1, "100% Co 3d"], [11.2, 184.2, 2, "88% Co 3d"], [11.3, 160.5, 1, "69% Co 3d"], [11.9, 215.4, 1, "100% Co 3d"], [16.9, 52.7, 1, "29% C 2s, 28% C 2p"], [16.9, 68.8, 1, "24% O 2p, 24% C 2p"], [17.3, 55.5, 4, "66% O 2p, 30% C 2p"], [20.0, 11.7, 1, "92% I 5s"], [20.0, 13.3, 1, "90% I 5s"], [20.3, 68.8, 2, "48% O 2p, 22% C 2s"], [36.3, 79.4, 2, "57% O 2s"], [67.7, 113.5, 3, "100% Co 3p", "DFT's"], [70.6, 114.6, 3, "100% Co 3p", "DFT's"], [105.8, 59.8, 1, "99% Co 3s", "DFT's"], [108.6, 60.2, 1, "99% Co 3s", "DFT's"], [284.0, 435.4, 2, "99% C 1s", "DFT's"], [526.5, 793.7, 2, "100% O 1s", "DFT's"]], "BEB_cross_section_Å²": {"10 eV": 0.418, "12 eV": 1.56, "15 eV": 3.26, "20 eV": 5.56, "30 eV": 8.93, "50 eV": 11.5, "70 eV": 12.1, "100 eV": 11.8, "200 eV": 9.8, "500 eV": 6.12, "1000 eV": 3.83}, "its_peak": {"eV": 76, "Å²": 12.1}, "BEB_rate_coefficient_for_Maxwellian_electrons_m³_per_s": {"kT = 2 eV": 7e-16, "kT = 3 eV": 4.4e-15, "kT = 5 eV": 2.3e-14, "kT = 10 eV": 9.7e-14}, "agreement": "Its first level, at 8.69 eV, is 1% below ωB97M-V's vertical ionisation energy without its spin–orbit shift. Its peak is 9% above that on Hartree–Fock's levels, and its rate at kT = 3 eV is 6% below theirs."}, "in_ωB97M-V": {"dipole_moment_D": 4.16, "mean_polarisability_Å³": 12.4}, "atoms_in_ωB97X-D3(BJ)_Å": "Co 0.000 0.000 0.000; I 2.293 -0.197 0.837; C -1.718 0.157 -0.626; O -2.777 0.255 -1.013", "notes_on_the_results": {"doubts": ["The double hybrid lies 0.78 eV outside the other functionals' range for the vertical ionisation energy. Either side may be wrong, as where one determinant describes a species badly.", "In B2GP-PLYP-D3(BJ), CoI(CO)⁺ at the neutral's structure slid away from the electronic state that it started in."]}, "run_times": ["ωB97X-D3(BJ) relaxations of a neutral species, with its vibrations, and its single points in four functionals and with spin–orbit coupling, and its ions at that structure, its Hartree–Fock orbitals and its dipole in small fields, in PySCF (4 atoms): 965 s on 4 vCPUs (Intel Xeon).", "ωB97X-D3(BJ) single points of a neutral and its cation, with the neutral's Hartree–Fock orbitals and G0W0 levels, in PySCF (4 atoms): 75 s on 4 vCPUs (AMD EPYC)."]}